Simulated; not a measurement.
{"material": "P6₃/mmc Co(10-11) on Fm-3m ZrC(100)", "family": "joints between two conductors", "design": {"substrate": "ZrC", "film": "Co", "fit": 1}, "method": "One abrupt interface between two stoichiometric slabs in vacuum, at 0 K, with the film strained to the substrate. Indices are on the axes of each space group's standard setting. Each crystal was relaxed beforehand in r²SCAN+rVV10 in VASP. The learned potential PET-MAD ranked its faces and endings, and with D3 chose the arrangement, and but for magnetic metals and some other magnets set the film's thinning and inner displacements and each slab's far face, which DFT holds as they are. r²SCAN+rVV10 in our DFT code (PAW, 480 eV, dipole correction) relaxed up to 6 Å on each side of the interface, and the same atoms of each slab alone, for up to three pairs of endings. The values are those of the pair with the highest work of separation less the cost of its two cuts, which is the potential's less what the bare slabs gain in DFT.", "check_against_measurements": {"summary": "The works were compared with published values for 30 pairs. The 6 pairs of solid elements, whose values rest on estimated surface energies, were 0.27 J/m² off (root mean square), but the 24 of a metal on a carbide, nitride or boride, mostly measured as liquid drops and then raised by 28% (the median by which the solid metals' calculated surface energies exceed their liquids' measured surface tensions), were 1.3 J/m² too high on average, and their differences hardly beat predicting none (1.15 against 1.26 J/m²). The work functions of 41 faces, nearly all of elements, were 0.31 eV off, and 0.11 eV too low on average. Works between other compounds, and the distance, are unchecked. About a fifth of the library was added after this comparison: most of its magnets, ordered alloys and semimetals, every crystal of over 24 atoms, and those with Pr, Nd or a noble gas.", "properties": {"work of separation": {"bar": "missed, with an error in a change of 1.18 J/m², against a bar of 0.45 and 1.44 for predicting no change", "least_change_taken_as_resolved": "1.45 J/m²"}, "contact potential": {"bar": "missed, with an error in a change of 0.41 eV, against a bar of 0.30 and 0.82 for predicting no change", "least_change_taken_as_resolved": "0.45 eV"}}}, "warnings": ["Nothing tests how far the two crystals would react in time, or whether this interface could be grown. Other faces, endings or oxygen contents can give very different values."], "substrate": {"formula": "ZrC", "space_group": "Fm-3m", "lattice_lengths_A": [4.705, 4.705, 4.705], "face": "(100)", "cells_in_the_ending": 1, "outer_planes_before_relaxing": "ZrC, ZrC at 2.4 Å", "on_the_relaxed_bare_face": "each element's outermost atom lies at a depth of 0.0 Å for C and 0.0 Å for Zr", "bare_work_function_eV": 4.09}, "film": {"formula": "Co", "space_group": "P6_3/mmc", "lattice_lengths_A": [2.466, 2.466, 4.003], "face": "(10-11)", "cells_in_the_ending": 1, "outer_planes_before_relaxing": "Co, Co at 0.3 Å, Co at 1.9 Å, Co at 2.2 Å", "note": "The lattice lengths are the unstrained crystal's, and the bare levels the strained film's.", "bare_work_function_eV": 4.91}, "fit": "3 cells of Co(10-11) on 3 of ZrC(100), with [2-1-1-3] along [001], in 33.2 Å² and 72 atoms; the film is strained by +2.5% and −3.4% in the plane and +0.5% along its normal", "values": {"work_of_separation_J_per_m2": 3.19, "shortest_distance_across_A": 1.94, "contact_potential_eV": 0.81}, "standard_errors": {}, "definitions": {"work_of_separation_J_per_m2": "The energy to part the interface into two relaxed slabs, with the film still strained.", "shortest_distance_across_A": "The shortest distance between an atom of the substrate and one of the film.", "contact_potential_eV": "The film's work function less the substrate's, on the bare faces that join."}, "search": ["the learned potential PET-MAD, with D3's dispersion, relaxed 32 placings, and has a work of separation of 3.38 J/m² for this one", "ZrC ends, before relaxing and in one cell of its face, in ZrC, ZrC at 2.4 Å", "Co ends, before relaxing and in one cell of its face, in Co, Co at 0.3 Å, Co at 1.9 Å, Co at 2.2 Å", "the potential has no spin, and was given Ni in place of Co", "in the search, ferromagnetic Co kept its bulk's structure throughout"], "other_endings": [], "bonding": "shortest distance across 1.94 Å (Co–C, the film's atom first); contacts within 1.17 times their covalent radii and 0.7 Å of both atoms' shortest: Co–C 9.0 per nm² at 1.94–2.27 Å, Co–Zr 12.0 per nm² at 2.63–2.73 Å", "structure": {"cell_A": [[3.327, 3.327, 0.0], [-6.654, 3.327, 0.0], [0.0, 0.0, 36.0]], "symbols": "Zr C Zr C Zr C Zr C Zr C Zr C Zr C Zr C Zr C Zr C Zr C Zr C Zr C Zr C Zr C Co Co Co Co Co Co Co Co Co Co Co Co Co Co Co Co Co Co Co Co Co Co Co Co Co Co Co Co Co Co Co Co Co Co Co Co Co Co Co Co Co Co", "substrate_atoms": 30, "positions_from_the_learned_potential_A": [[-3.33, 3.33, 6.58], [-1.67, 4.99, 6.51], [-1.66, 4.99, 8.87], [-3.33, 3.33, 8.84], [-3.33, 3.33, 11.19], [-1.66, 4.99, 11.19], [-1.67, 5.01, 13.54], [-3.33, 3.34, 13.56], [-3.29, 3.32, 15.81], [-1.61, 5.0, 16.01], [3.32, 3.33, 6.58], [-4.99, 4.99, 6.51], [1.66, 1.66, 8.87], [3.32, 3.33, 8.84], [0.0, 0.0, 11.19], [1.66, 1.66, 11.19], [-4.99, 4.98, 13.46], [-3.32, 6.64, 13.56], [3.26, 3.33, 15.83], [-5.01, 4.93, 16.41], [-0.0, 3.33, 6.58], [-1.67, 1.66, 6.51], [-1.66, 1.66, 8.87], [-0.0, 3.33, 8.84], [0.0, 3.33, 11.19], [-1.66, 1.66, 11.19], [-1.66, 1.66, 13.52], [0.01, 3.31, 13.5], [0.02, 3.34, 15.71], [-1.65, 1.63, 15.92], [-0.26, 4.6, 29.49], [-1.5, 2.46, 29.18], [-3.28, 2.87, 27.6], [-1.2, 4.06, 27.28], [-1.87, 2.25, 25.71], [0.22, 3.44, 25.39], [-1.56, 3.85, 23.81], [-2.8, 1.72, 23.5], [-0.15, 3.24, 21.92], [-2.5, 3.32, 21.6], [0.16, 4.84, 20.02], [-1.08, 2.7, 19.71], [-2.86, 3.11, 18.13], [-0.78, 4.3, 17.81], [-4.7, 3.49, 29.49], [-2.61, 4.68, 29.18], [-4.39, 5.09, 27.6], [-5.63, 2.95, 27.28], [-2.98, 4.47, 25.71], [-4.22, 2.33, 25.39], [-2.67, 6.07, 23.81], [-3.91, 3.94, 23.5], [-1.26, 5.45, 21.92], [-3.61, 5.54, 21.6], [-4.28, 3.73, 20.02], [-2.19, 4.92, 19.71], [-3.97, 5.33, 18.13], [-5.21, 3.19, 17.81], [0.85, 2.38, 29.49], [-0.39, 0.24, 29.18], [1.15, 3.98, 27.6], [-0.09, 1.84, 27.28], [2.57, 3.36, 25.71], [-5.33, 4.55, 25.39], [-0.45, 1.64, 23.81], [1.63, 2.83, 23.5], [0.96, 1.02, 21.92], [-1.39, 1.1, 21.6], [1.27, 2.62, 20.02], [0.02, 0.48, 19.71], [-1.75, 0.89, 18.13], [0.33, 2.08, 17.81]], "relaxed_positions_A": [[-3.33, 3.33, 6.58], [-1.67, 4.99, 6.51], [-1.66, 4.99, 8.87], [-3.33, 3.33, 8.84], [-3.33, 3.33, 11.19], [-1.66, 4.99, 11.19], [-1.66, 4.98, 13.53], [-3.33, 3.33, 13.57], [-3.33, 3.34, 15.84], [-1.64, 4.98, 15.86], [3.32, 3.33, 6.58], [-4.99, 4.99, 6.51], [1.66, 1.66, 8.87], [3.32, 3.33, 8.84], [0.0, 0.0, 11.19], [1.66, 1.66, 11.19], [-4.99, 4.98, 13.52], [-3.33, 6.64, 13.55], [3.32, 3.31, 15.8], [-4.99, 4.97, 16.03], [-0.0, 3.33, 6.58], [-1.67, 1.66, 6.51], [-1.66, 1.66, 8.87], [-0.0, 3.33, 8.84], [0.0, 3.33, 11.19], [-1.66, 1.66, 11.19], [-1.66, 1.66, 13.53], [0.01, 3.31, 13.56], [0.01, 3.3, 15.83], [-1.66, 1.65, 15.87], [-0.49, 4.94, 29.84], [-1.74, 2.8, 29.52], [-3.52, 3.21, 27.94], [-1.43, 4.4, 27.63], [-2.1, 2.59, 26.05], [-0.02, 3.78, 25.73], [-1.8, 4.19, 24.15], [-3.04, 2.06, 23.84], [-0.37, 3.57, 22.25], [-2.82, 3.73, 21.93], [-0.0, 5.11, 20.11], [-1.47, 3.28, 20.05], [-3.24, 3.48, 18.56], [-1.49, 4.96, 17.8], [-4.93, 3.83, 29.84], [-2.85, 5.02, 29.52], [-4.62, 5.43, 27.94], [-5.87, 3.29, 27.63], [-3.21, 4.81, 26.05], [-4.45, 2.67, 25.73], [-2.9, 6.41, 24.15], [-4.15, 4.27, 23.84], [-1.43, 5.74, 22.18], [-3.82, 5.94, 21.98], [-4.54, 4.13, 20.34], [-2.51, 5.53, 19.95], [-4.15, 5.85, 18.28], [-5.58, 4.13, 18.06], [0.61, 2.72, 29.84], [-0.63, 0.58, 29.52], [0.92, 4.32, 27.94], [-0.32, 2.18, 27.63], [2.34, 3.7, 26.05], [-5.56, 4.89, 25.73], [-0.69, 1.97, 24.15], [1.4, 3.16, 23.84], [0.71, 1.31, 22.26], [-1.67, 1.53, 21.94], [1.09, 2.92, 20.5], [-0.45, 1.03, 19.9], [-1.72, 1.71, 17.81], [0.21, 3.13, 18.49]], "largest_force_eV_per_A": 0.062}, "run_times": ["structure search with the learned potential PET-MAD and D3 (72 atoms): 62 s on 16 vCPUs (Intel Xeon).", "r²SCAN+rVV10 relaxation of a slab in our DFT code, 5 runs (30 to 72 atoms): 37 to 2,366 s each on 16 vCPUs (Intel Xeon).", "r²SCAN+rVV10 single point of a slab in our DFT code, 3 runs (30 to 72 atoms): 43 to 602 s each on 16 vCPUs (Intel Xeon)."]}